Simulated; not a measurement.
{"formula": "CoV2Te6", "space_group": "C2/m", "property": "relaxed structure and formation energy", "method": {"name": "r²SCAN+rVV10", "program": "dft", "known_error": "On layered crystals in our tests, it missed measured formation enthalpies by 0.08 eV per atom and volumes by 1.9% on average. Its competing phases and elements may have used any of our builds. Put on one zero, their energies agreed within 0.13 meV per atom in nine of ten, but about one magnetic run in fifty ended in another state."}, "notes": ["A learned potential took the relaxation's first steps, and DFT finished it. No distortion of lower symmetry was looked for, except any that an order of spins or orbitals brings, so the crystal may be unstable against one.", "The values with spin–orbit coupling rest on a further run, with no atom moved and the spins started along c. All the others leave it out.", "The hull is built from a list of measured and predicted phases of these elements, in the same method. Most of those were relaxed by a learned potential and then loosely by DFT, which in a few left the potential's cell as it was.", "In our tests the cohesive energies of 22 transition metals missed by 0.4 eV per atom on average, and a compound carries its elements' errors in proportion.", "The states at the Fermi level are averaged over about 0.1 eV.", "A label such as Te1 counts that element's sites, in the structure's order.", "The formation energy is relative to ferromagnetic fcc Co (lower in r²SCAN+rVV10 than its usual form), bcc V and trigonal Te.", "Our list of phases has no other structure of this formula, so none was compared.", "r²SCAN+rVV10 can give a metal moments that are too large, or that the real one lacks, and can choose the wrong order."], "caution": "Some of these results are doubtful; see the notes after them.", "structure": {"cell": {"a": 14.262, "b": 3.629, "c": 8.95, "beta": 103.89}, "sites": [["Co", "2a", 0, 0, 0], ["V", "4i", 0.3151, 0, 0.6413], ["Te", "4i", 0.0375, 0, 0.2924], ["Te", "4i", 0.3216, 0, 0.3462], ["Te", "4i", 0.3709, 0, 0.9587]], "relaxed_in": "r²SCAN+rVV10", "before_relaxation": {"source": "a calculated one from the Open Quantum Materials Database", "space_group": "C2/m", "cell": {"a": 14.431, "b": 3.683, "c": 9.244, "beta": 110.8}, "sites": [["Co", "2a", 0, 0, 0], ["V", "4i", 0.3578, 0, 0.7051], ["Te", "4i", 0.0078, 0, 0.2928], ["Te", "4i", 0.2906, 0, 0.3791], ["Te", "4i", 0.367, 0, 0.9861]]}}, "values": {"formation_energy_eV_per_atom": -0.342, "energy_above_hull_meV_per_atom": 86, "cohesive_energy_eV_per_atom": 3.66, "band_gap_eV": 0.0, "states_at_fermi_level_per_eV_per_atom": 0.49, "unenhanced_sommerfeld_coefficient_mJ_per_K2_per_mol_of_atoms": 1.16, "density_g_per_cm3": 6.84, "volume_Å3_per_atom": 24.98, "magnetic_order": "antiferromagnetic", "kind_of_order_is_decided_in_this_method": false, "net_moment_μB_per_formula_unit": 0.0, "formation_energy_with_spin_orbit_eV_per_atom": -0.342, "band_gap_with_spin_orbit_eV": 0.0, "states_at_fermi_level_with_spin_orbit_per_eV_per_atom": 0.47, "dimensions_of_bonding": 2, "is_polar": false, "nearest_neighbours_Å": {"Co–Te": 2.54, "V–Te": 2.66}, "neighbours": {"Co": "6 Te (2 at 2.54 and 4 at 2.55 Å) [CoTe₆ octahedron, angles 83 to 97°]", "V": "6 Te at 2.66 to 2.76 Å and 2 V at 3.30 Å [VTe₆ octahedron, angles 76 to 104°]", "Te1": "1 Co at 2.54 Å and 2 V at 2.73 Å", "Te2": "3 V (1 at 2.66 and 2 at 2.69 Å)", "Te3": "2 Co at 2.55 Å and 1 V at 2.76 Å"}, "shortest_distances_of_other_pairs_Å": {"Co–Co": 3.63}, "lowest_mixture_of_other_formulas": [{"formula": "VTe2", "space_group": "Pa-3", "share_of_atoms": 0.667, "formation_energy_eV_per_atom": -0.547, "structure_is_by_analogy": true}, {"formula": "CoTe2", "space_group": "Pnnm", "share_of_atoms": 0.333, "formation_energy_eV_per_atom": -0.192, "structure_is_from": "the Materials Project"}], "energy_above_that_mixture_meV_per_atom": 86}, "notes_on_the_results": {"notes": ["The crystal's relaxation moved far from the starting structure.", "Through its 6 Te, Co shares edges with 2 Co and 4 V. Through its 6 Te, V shares edges with 2 Co and 4 V.", "The strongest bonds, judged by their lengths, form layers, and the shortest contact between those is Te–Te at 3.70 Å.", "The magnetic order is undecided, since the lowest states are too close to rank with confidence."]}, "run_times": {"relaxation_and_ground_state": ["The learned potential PET-OMat, first guess at the structure, which DFT may not use (9 atoms): 14 s on 4 vCPUs (AMD EPYC).", "r²SCAN+rVV10 single point, 2 runs (9 atoms): 11 s (144 k-points, light settings) and 17 s (60 k-points, spin-polarised) on 4 vCPUs (AMD EPYC).", "r²SCAN+rVV10 single point, 30 runs (spin-polarised, light settings): from 6 s (9 atoms, 144 k-points) to 60 s (36 atoms, 48 k-points) on 16 vCPUs (AMD EPYC), summing to 8.1 min.", "r²SCAN+rVV10 relaxation, 6 runs (spin-polarised): from 19 s (9 atoms, 200 k-points, 6 steps) to 2.5 min (18 atoms, 100 k-points, 19 steps) on 16 vCPUs (AMD EPYC), summing to 7.5 min.", "r²SCAN+rVV10 single point with band energies (18 atoms, 216 k-points, bands at 157 k-points, spin-polarised): 92 s on 16 vCPUs (AMD EPYC).", "r²SCAN+rVV10 single point with density of states (18 atoms, 48 k-points, 384-point k-mesh for the density of states, spin-polarised): 39 s on 16 vCPUs (AMD EPYC).", "r²SCAN+rVV10+SOC single point with density of states (18 atoms, 48 k-points, 384-point k-mesh for the density of states): 2.2 min on 16 vCPUs (AMD EPYC).", "Together these used 5.4 vCPU-hours."]}}